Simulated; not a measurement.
{"formula": "ZrNb4Mo5", "space_group": "P4/mmm", "property": "plasma frequency and Fermi velocity", "method": {"name": "r²SCAN", "program": "The DFT code and BoltzTraP2 26.3.1", "known_error": "In our tests on 28 metals, its plasma frequencies missed the measured ones by 13% in the median and were mostly too high, most of all in the magnets Fe and FeSn, at 1.7 and 2.6 times the measured."}, "notes": ["BoltzTraP2 interpolated the bands from 5220 irreducible k-points. The sums over the Fermi surface are at 300 K, without spin–orbit coupling. The plasma frequency is Drude's, unscreened. All electrons are taken to have one mean free path λ, which isn't calculated. Correlations that make electrons heavier are left out."], "structure": {"cell": {"a": 3.236, "c": 16.258}, "sites": [["Zr", "1a", 0, 0, 0], ["Nb", "2g", 0, 0, 0.2035], ["Nb", "2g", 0, 0, 0.4015], ["Mo", "1d", 0.5, 0.5, 0.5], ["Mo", "2h", 0.5, 0.5, 0.1079], ["Mo", "2h", 0.5, 0.5, 0.3033]], "relaxed_in": "r²SCAN", "starting_structure": "a calculated one from the Alexandria database"}, "values": {"plasma_frequency_eV": 7.05, "rms_fermi_velocity_1e5_m_per_s": 6.5, "resistivity_times_mean_free_path_1e-16_ohm_m2": 7.05, "lowest_plasma_frequency_eV": 6.08, "highest_plasma_frequency_eV": 7.5, "resistivity_times_mean_free_path_along_best_axis_1e-16_ohm_m2": 6.25, "resistivity_times_mean_free_path_along_worst_axis_1e-16_ohm_m2": 9.46}, "ground_state": {"method": "r²SCAN", "program": "dft", "energy_above_hull_meV_per_atom": 47, "magnetic_order": "none"}, "notes_on_the_results": {"notes": ["The plasma frequency is 7.50 eV in the ab plane and 6.08 along c, with a root mean square of 7.05. On their own k-mesh, these sums have 0.77 states per eV and atom at the Fermi level.", "The resistivity times λ is 6.25 × 10⁻¹⁶ Ω m² in the ab plane and 9.46 along c, with a harmonic mean of 7.05."]}, "run_times": {"this_property": ["r²SCAN single point with band energies (10 atoms, 288 k-points, bands at 56 k-points): 21 s on 4 vCPUs (AMD EPYC).", "r²SCAN single point with band energies, 14 runs (10 atoms, 288 k-points): from 10 s (bands at 128 k-points) to 30 s (bands at 1,305 k-points) on 16 vCPUs (AMD EPYC), summing to 5.1 min.", "BoltzTraP2, band interpolation and Boltzmann transport, 5 runs (10 atoms, 15 bands): from 10 s (56 irreducible k-points) to 74 s (1,965 irreducible k-points) on 4 vCPUs (AMD EPYC), summing to 2.5 min.", "BoltzTraP2, band interpolation and Boltzmann transport (10 atoms, 15 bands, 5,220 irreducible k-points): 2.9 min on 32 vCPUs (AMD EPYC).", "Together these used 3.1 vCPU-hours."]}}